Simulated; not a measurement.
{"formula": "Sr2FeOsO6", "space_group": "Fm-3m", "property": "phonon spectrum", "method": {"name": "harmonic phonons by finite displacements in r²SCAN+U", "program": "Our DFT code for the forces and phonopy 4.13 for the interpolation, with our own scripts for the force constants and sums", "known_error": "In our tests of r²SCAN, 11 of 136 crystals with a measured structure had an imaginary mode, and in 7 crystals whose lowest mode was at 20i to 73i cm⁻¹, VASP's lay within 9 cm⁻¹ of it."}, "notes": ["The force constants are from frozen waves at 4 distinct wavevectors, on a superlattice that is at least 11 Å across.", "Its magnetic state has less symmetry than its space group, as has any distortion that comes with it, which can split modes, and where it makes two kinds of one named point, the softer is listed.", "The LO–TO splitting is from Born charges and ε∞ found by perturbation theory in our DFT code with PBEsol+U, on the crystal as relaxed in PBEsol+U, with a U of 3.5 eV on Fe and 2.5 eV on Os, so the longitudinal modes and the highest frequency are less sure than the rest.", "The zone's boundary is listed only where a wave doubles the cell.", "The dispersion's lines are in the reciprocal axes of the conventional cell, and run from Γ up to the wave that doubles the primitive cell. A point with * is interpolated, which is least sure for the lowest branches, and can make a real mode imaginary. At ζ = 0 the longitudinal modes have their shift for that direction. The moments make some equivalent directions unlike. Each line is only one of those, and its indices don't say which.", "A negative frequency is an imaginary one.", "The values leave out spin–orbit coupling.", "The remaining notes are on the crystal's structure and ground state.", "A real form can lie above another if it is made at high pressure or temperature. DFT can also misrank two forms, as r²SCAN puts rutile above anatase, and hcp Co above bcc.", "The magnetic orders were compared without spin–orbit coupling, which is strong on Os, and can change which is lowest.", "r²SCAN+U can choose the wrong magnetic order, or give one to a crystal that really has none."], "caution": "Some of these results are doubtful; see the notes after them.", "structure": {"cell": {"a": 7.88}, "sites": [["Sr", "8c", 0.25, 0.25, 0.25], ["Fe", "4a", 0, 0, 0], ["Os", "4b", 0.5, 0.5, 0.5], ["O", "24e", 0.2531, 0, 0]], "relaxed_in": "r²SCAN+U (U = 2.5 eV on Fe)", "starting_structure": "a calculated one from the Materials Project"}, "values": {"has_imaginary_modes": true, "most_imaginary_frequency_cm-1": -128, "most_imaginary_at": "Γ", "highest_frequency_cm-1": 815, "optical_frequencies_at_gamma_cm-1": [-128, -109, -109, 115, 119, 119, 122, 126, 126, 217, 217, 217, 232, 264, 264, 306, 313, 313, 381, 381, 386, 603, 617, 617, 621, 633, 815], "frequencies_at_zone_boundary_cm-1": {"X": [-109, 94, 98, 98, 106, 106, 116, 116, 141, 162, 227, 227, 230, 243, 243, 248, 248, 271, 293, 293, 354, 354, 396, 413, 592, 612, 612, 635, 730, 785], "L": [86, 91, 100, 101, 105, 110, 126, 127, 132, 141, 146, 182, 183, 251, 253, 254, 262, 278, 331, 337, 340, 347, 402, 410, 557, 565, 660, 675, 780, 782]}, "dispersion_cm-1": {"(ζ, 0, 0)": {"ζ = 0": [-128, -109, -109, 0, 0, 0, 115, 119, 122, 127, 127, 139, 217, 217, 232, 244, 264, 294, 306, 313, 379, 381, 381, 386, 603, 617, 621, 633, 727, 815], "ζ = 1/2*": [-98, 71, 75, 97, 109, 110, 112, 116, 120, 126, 126, 165, 226, 243, 244, 247, 264, 271, 304, 312, 370, 371, 394, 397, 599, 608, 619, 632, 753, 809], "ζ = 1": [-84, 95, 96, 97, 99, 104, 118, 120, 150, 166, 226, 234, 237, 243, 243, 246, 277, 281, 288, 295, 342, 346, 402, 412, 594, 610, 611, 630, 741, 785]}, "(ζ, ζ, 0)": {"ζ = 0": [-128, -109, -109, 0, 0, 0, 115, 119, 122, 127, 127, 139, 217, 217, 232, 244, 264, 294, 306, 313, 379, 381, 381, 386, 603, 617, 621, 633, 727, 815], "ζ = 1/2*": [83, 87, 100, 105, 110, 116, 120, 122, 125, 135, 140, 167, 203, 242, 252, 255, 260, 302, 312, 326, 350, 354, 404, 406, 565, 596, 617, 675, 774, 797], "ζ = 1": [-109, 94, 98, 98, 106, 106, 116, 116, 141, 162, 227, 227, 230, 243, 243, 248, 248, 271, 293, 293, 354, 354, 396, 413, 592, 612, 612, 635, 730, 785]}, "(ζ, ζ, ζ)": {"ζ = 0": [-128, -109, -109, 0, 0, 0, 116, 119, 122, 127, 127, 139, 217, 217, 232, 252, 264, 297, 306, 313, 376, 381, 381, 386, 607, 617, 621, 633, 721, 815], "ζ = 1/4*": [-63, 25, 46, 59, 65, 109, 112, 117, 118, 127, 128, 136, 215, 240, 244, 265, 268, 284, 296, 312, 373, 373, 388, 398, 576, 585, 647, 660, 741, 809], "ζ = 1/2": [86, 91, 100, 101, 105, 110, 126, 127, 132, 141, 146, 182, 183, 251, 253, 254, 262, 278, 331, 337, 340, 347, 402, 410, 557, 565, 660, 675, 780, 782]}}, "density_of_states": {"bin_width_cm-1": 50, "percent_of_modes": [1, 10, 21, 6, 10, 12, 9, 5, 5, 0, 0, 5, 5, 3, 1, 5, 1], "percent_imaginary": 1.8}, "mean_frequency_cm-1": null, "zero_point_energy_meV_per_atom": null, "vibrational_entropy_J_per_K_mol_atoms": null, "isochoric_heat_capacity_J_per_K_mol_atoms": null}, "ground_state": {"method": "r²SCAN+U", "program": "our DFT code", "energy_above_hull_meV_per_atom": 8, "magnetic_order": "antiferromagnetic"}, "notes_on_the_results": {"notes": ["There are imaginary modes at 3 of the 4 wavevectors that were calculated. The lowest calculated mode is 128i cm⁻¹ at Γ. It has 100% of its kinetic energy on O. O moves furthest. So the crystal would distort at 0 K, unless zero-point motion prevents it. Heat can make such a structure stable, which harmonic phonons can't show.", "The optical frequencies at Γ are without the shift of the longitudinal modes, which takes none above the highest.", "The sums over the modes don't count as values, since they need every mode to be real. With every imaginary mode, which is 1.8% of all, taken as a real one of the same size, the sums over the zone give a mean frequency of 302 cm⁻¹, a zero-point energy of 56.1 meV per atom, and at 298 K an entropy of 24.4 and a heat capacity of 20.3 J/(K·mol of atoms). The lowest gap in the spectrum runs from 413 to 554 cm⁻¹.", "The forces are those of its calculated antiferromagnetic order at 0 K.", "The remaining notes are on the crystal's structure and ground state.", "The crystal lies 8 meV per atom above another structure of this formula, one from our own calculations in space group I4/m.", "In its magnetic order, a distortion strains the crystal by up to 0.8%, which is averaged out in the structure that is given.", "The crystal has moments on Os, which has no U, and in our tests on such compounds the gap in r²SCAN+U was typically a third of HSE06's."]}, "run_times": {"this_property": ["Our DFT code, r²SCAN+U single point, 30 runs (spin-polarised): from 15 s (20 atoms, 256 k-points) to 1.9 min (40 atoms, 128 k-points) on 16 vCPUs, summing to 31 min.", "Our DFT code, PBEsol+U single point, 3 runs (20 atoms, spin-polarised): from 11 s (36 k-points) to 29 s (256 k-points) on 4 vCPUs (AMD EPYC), summing to 59 s.", "Our DFT code, PBEsol+U relaxation (20 atoms, 72 k-points, spin-polarised, 5 steps): 10 s on 16 vCPUs (AMD EPYC).", "Our DFT code, PBEsol+U single point with band energies, 2 runs (20 atoms, 150 k-points, spin-polarised): 11 s (bands at 23 k-points) and 21 s (bands at 80 k-points) on 16 vCPUs (AMD EPYC).", "Our DFT code, PBEsol+U DFPT permittivity and Born charges with their ground state (20 atoms, 96 k-points, further k-points of its own for the field's response, spin-polarised): 55 s on 16 vCPUs (AMD EPYC).", "phonopy, phonon spectrum and thermal properties from given force constants (10 atoms): 3 s on 4 vCPUs (Intel Xeon).", "phonopy, phonon density of states from given force constants (10 atoms): 2 s on 4 vCPUs (Intel Xeon).", "phonopy, phonon dispersion from given force constants (10 atoms): 3 s on 4 vCPUs (Intel Xeon).", "Together these used 8.7 vCPU-hours."]}}